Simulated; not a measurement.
{"formula": "FePd15Cu4", "space_group": "P4/mmm", "property": "magnetic ground state among collinear orders", "method": {"name": "r²SCAN", "program": "dft", "known_error": "On metals of V to Ni other than oxides and halides in our tests, it told rightly whether a magnet has a net moment or is an antiferromagnet in 82 of 96, made strong magnets' net moments 14% too large on average, and gave moments to 13 of 22 that have no magnetic order. Its competing phases and elements may have used any of our builds. Put on one zero, their energies agreed within 0.13 meV per atom in nine of ten, but about one magnetic run in fifty ended in another state."}, "notes": ["The moments are spins alone, and a site's is that within a sphere whose radius is about 0.4 of its atom's shortest bond.", "A label such as Pd1 counts that element's sites, in the structure's order.", "r²SCAN puts the magnetic metals Cr, Fe and Co too low in energy beside many of their compounds, so one that has been made can seem unstable, most of all where that element is among its competing phases.", "Plain r²SCAN's moments in the antiferromagnetic metals that we tested were about right where the measured ones are large, but 1 to 2 μB too high where those are about 2 μB or less. Plain r²SCAN also gives moments, small or large, to many metals that have no magnetic order."], "caution": "Some of these results are doubtful; see the notes after them.", "structure": {"cell": {"a": 3.852, "c": 19.124}, "sites": [["Fe", "1a", 0, 0, 0], ["Pd", "1c", 0.5, 0.5, 0], ["Pd", "2e", 0, 0.5, 0.5], ["Pd", "2h", 0.5, 0.5, 0.2003], ["Pd", "2h", 0.5, 0.5, 0.4006], ["Pd", "4i", 0, 0.5, 0.0997], ["Pd", "4i", 0, 0.5, 0.3007], ["Cu", "2g", 0, 0, 0.201], ["Cu", "2g", 0, 0, 0.4001]], "relaxed_in": "r²SCAN", "starting_structure": "a calculated one from the Alexandria database"}, "values": {"magnetic_order": "antiferromagnetic", "kind_of_order_is_decided_in_this_method": true, "net_moment_μB_per_formula_unit": 0.0, "site_moments_μB": {"Fe": [3.57, -3.57], "Pd1": [0.32, -0.32], "Pd3": [0.19, -0.19], "Pd5": [0.3, -0.3], "Pd6": [0.09, -0.09]}, "list_of_orders": [{"order": "the ground state's order (spins opposed in none of the Fe–Fe pairs at 3.85 Å and all at 19.12 Å)", "energy_meV_per_magnetic_atom": -12.3}, {"order": "parallel spins", "energy_meV_per_magnetic_atom": 0}, {"order": "spins opposed in half of the Fe–Fe pairs at 3.85 Å and all at 19.12 Å", "energy_meV_per_magnetic_atom": 84}, {"order": "spins opposed in half of the Fe–Fe pairs at 3.85 Å and none at 19.12 Å", "energy_meV_per_magnetic_atom": 84}, {"order": "spins opposed in all of the Fe–Fe pairs at 3.85 Å and all at 19.12 Å", "energy_meV_per_magnetic_atom": 159}]}, "ground_state": {"method": "r²SCAN", "program": "dft", "energy_above_hull_meV_per_atom": 16}, "notes_on_the_results": {"notes": ["By their coarse meshes of k-points, the list's energies can be several meV off.", "Spins are parallel out to 17.23 Å, and opposed in all of the Fe–Fe pairs at 19.12 Å and in none at 19.26 Å. The spins form alternating (001) layers, 19.1 Å apart.", "This is the lowest state found from eight collinear starts. The list's distances and energies, per Fe, are from rougher runs with fewer k-points, on the structure relaxed from parallel spins. With the full k-points, and relaxed only where that promised a gain, this state lies 6.3 meV per Fe below parallel spins. Relaxing this order promised next to no gain, so its structure is the one to which the parallel start relaxed. The list leaves out further states, from +166 up."]}}